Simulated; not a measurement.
{"formula": "Li2WO3(TeO3)", "space_group": "P2_1/c", "property": "the gap in a hybrid whose share of exact exchange follows the crystal's screening", "method": {"name": "a dielectric-dependent hybrid, starting from the crystal as relaxed in r²SCAN", "program": "dft", "run_in": "DD-r²SCANH with spin–orbit coupling", "in_general": "DD-r²SCANH is r²SCAN with a share 1/ε∞ of exact exchange at every range. Elements beyond Ni bring spin–orbit coupling, except beside some lanthanides. Zero-point motion, narrowing wide gaps by up to 1 eV, is omitted. Allowing for both, over 39 solids (Riemelmoser et al., 2026, Nat. Commun. 17, 8323) its mean error was 0.1 eV for gaps under 4.5 eV and 0.4 above. HSE06 rivals it only below 2 eV. The DFT code gives the permittivity and the levels, and our own scripts find the band edges among them.", "caveats": ["This hybrid has no fitted number, but its authors chose r²SCAN as its base by agreement with measured band gaps, and this crystal may have been among those compared."]}, "notes": ["The DFT code calculated the crystal as relaxed in r²SCAN, with no atom moved, in the dielectric-dependent hybrid DD-r²SCANH, which here is r²SCAN with 26.2% exact exchange at every range."], "structure": {"cell": {"a": 5.39, "b": 12.977, "c": 8.507, "beta": 124.83}, "sites": [["Li", "4e", 0.0423, 0.0674, 0.2391], ["Li", "4e", 0.262, 0.1449, 0.0192], ["W", "4e", 0.4756, 0.0926, 0.7567], ["Te", "4e", 0.1805, 0.7041, 0.932], ["O", "4e", 0.1582, 0.0564, 0.7629], ["O", "4e", 0.1928, 0.6924, 0.7092], ["O", "4e", 0.2214, 0.2486, 0.6917], ["O", "4e", 0.3058, 0.0211, 0.1622], ["O", "4e", 0.314, 0.0928, 0.5087], ["O", "4e", 0.3299, 0.6569, 0.4678]], "relaxed_in": "r²SCAN", "starting_structure": "a measured one from the Crystallography Open Database"}, "values": {"band_gap_by_DD-r²SCANH_in_eV": 5.89, "excess_of_the_least_direct_gap_over_the_band_gap_by_DD-r²SCANH_in_eV": 0.03, "electronic_permittivity_by_r²SCAN": 3.82}, "notes_on_the_results": {"notes": ["That share is the inverse of the electronic permittivity, which by perturbation theory in r²SCAN is 3.82, the mean of the principal values 3.49, 3.73 and 4.25.", "Band gap in DD-r²SCANH, with spin–orbit coupling: 5.89 eV, indirect, from Γ to a point near k = (0.04, 0.5, −0.33). The least direct gap is 5.92 eV, at Γ. Without the coupling the band gap is 6.01 eV. The change that the coupling makes was found on a coarser k-mesh. Here k is in the reciprocal axes of the conventional cell."]}, "run_times": {"this_calculation": ["r²SCAN DFPT permittivity and Born charges with their ground state (40 atoms, 20 k-points, further k-points of its own for the field's response): 31 s on 16 vCPUs (AMD EPYC).", "r²SCAN-based global hybrid single point with band energies, 2 runs (40 atoms): 2.1 min (8 k-points, bands at 5 k-points) and 3.2 min (12 k-points, bands at 7 k-points) on 16 vCPUs (AMD EPYC).", "r²SCAN+SOC single point with band energies (40 atoms, 12 k-points, with a search for the band edges over many further k-points): 20 s on 16 vCPUs (AMD EPYC).", "r²SCAN-based global hybrid+SOC single point with band energies (40 atoms, 8 k-points, bands at 2 k-points): 14 min on 32 vCPUs (AMD EPYC).", "Together these used 8.9 vCPU-hours."]}}